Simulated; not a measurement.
{"formula": "In2(HPO3)3", "space_group": "P6_3/m", "property": "phonon spectrum", "method": {"name": "harmonic phonons by finite displacements in r²SCAN", "program": "The DFT code for the forces and phonopy 4.13 for the interpolation, with our own scripts for the force constants and sums", "known_error": "In our tests of r²SCAN on insulators without moments, the highest optical frequency at Γ, without any longitudinal shift, was typically 1.3% from the measured one (91 crystals) and the entropy at 298 K 1.2% (62), with nine in ten within about 6 and 4%, but one soft polar mode was 30% too low."}, "notes": ["The force constants are from frozen waves at 4 distinct wavevectors, on a superlattice that is at least 15 Å across.", "The LO–TO splitting is from Born charges and ε∞ found by perturbation theory with r²SCAN.", "The sums over the modes are given whether or not the crystal survives to each temperature, and leave out anharmonicity and thermal expansion.", "An instability between the calculated wavevectors could be missed, as could a weak one to a uniform strain.", "The Debye temperature is that of a Debye spectrum with the same mean frequency, and can lie far from the usual one, which rests on the sound waves.", "The dispersion's lines are in the reciprocal axes of the conventional cell, and run from Γ up to the wave that doubles the primitive cell. A point with * is interpolated, which is least sure for the lowest branches, and can make a real mode imaginary. At ζ = 0 the longitudinal modes have their shift for that direction. Only the lowest and the highest modes are listed, and … stands for the rest.", "The remaining notes are on the crystal's structure and ground state.", "The gap in r²SCAN is typically 20 to 30% too narrow, by our tests."], "structure": {"cell": {"a": 8.318, "c": 7.731}, "sites": [["In", "4f", "1/3", "2/3", 0.0432], ["H", "6h", 0.0293, 0.1863, 0.25], ["P", "6h", 0.3483, 0.0404, 0.25], ["O", "6h", 0.1301, 0.5073, 0.25], ["O", "12i", 0.1508, 0.7292, 0.5844]], "relaxed_in": "r²SCAN", "starting_structure": "a measured one from the Crystallography Open Database"}, "values": {"has_imaginary_modes": false, "highest_frequency_cm-1": 2515, "optical_frequencies_at_gamma_cm-1": [56, 68, 68, 71, 71, 93, 93, 96, 96, 104, 104, 109, 122, 138, 141, 157, 168, 168, 170, 181, 181, 194, 195, 195, 211, 211, 222, 222, 222, 224, 224, 229, 238, 321, 321, 326, 326, 337, 338, 342, 342, 350, 350, 356, 384, 436, 436, 443, 443, 452, 455, 505, 505, 513, 513, 520, 524, 543, 543, 546, 546, 554, 565, 958, 958, 971, 971, 1011, 1011, 1012, 1012, 1013, 1013, 1013, 1013, 1014, 1017, 1020, 1027, 1037, 1041, 1078, 1078, 1081, 1081, 1091, 1132, 1132, 1136, 1136, 1172, 1182, 1210, 2509, 2509, 2510, 2510, 2512, 2514], "frequencies_at_zone_boundary_cm-1": {"M": [24, 40, 45, 52, 65, 67, 69, 70, 71, 90, 92, 96, 103, 104, 110, 117, 136, 138, 157, 160, 167, 173, 173, 188, 190, 195, 199, 213, 219, 222, 223, 227, 234, 235, 235, 238, 321, 329, 332, 334, 334, 335, 338, 342, 350, 363, 371, 372, 434, 440, 444, 446, 449, 452, 503, 504, 511, 515, 522, 523, 543, 546, 553, 554, 557, 564, 963, 964, 974, 987, 1009, 1010, 1012, 1012, 1012, 1014, 1014, 1015, 1015, 1016, 1022, 1023, 1031, 1038, 1082, 1084, 1085, 1087, 1129, 1130, 1138, 1140, 1155, 1172, 1184, 1196, 2509, 2510, 2510, 2512, 2512, 2515], "A": [50, 50, 50, 50, 80, 80, 80, 80, 92, 92, 92, 92, 96, 96, 112, 112, 125, 125, 163, 163, 176, 176, 176, 176, 201, 201, 201, 201, 219, 219, 229, 229, 229, 229, 240, 240, 323, 323, 323, 323, 333, 333, 348, 348, 348, 348, 378, 378, 439, 439, 439, 439, 454, 454, 508, 508, 508, 508, 537, 537, 545, 545, 545, 545, 560, 560, 963, 963, 963, 963, 1009, 1009, 1009, 1009, 1015, 1015, 1015, 1015, 1017, 1017, 1027, 1027, 1042, 1042, 1078, 1078, 1078, 1078, 1118, 1118, 1138, 1138, 1138, 1138, 1252, 1252, 2510, 2510, 2510, 2510, 2513, 2513], "L": [53, 53, 57, 57, 71, 71, 77, 77, 85, 85, 91, 91, 103, 103, 112, 112, 121, 121, 165, 165, 172, 172, 178, 178, 199, 199, 206, 206, 221, 221, 223, 223, 228, 228, 242, 242, 321, 321, 323, 323, 333, 333, 353, 353, 355, 355, 369, 369, 437, 437, 442, 442, 448, 448, 509, 509, 510, 510, 528, 528, 545, 545, 554, 554, 558, 558, 966, 966, 976, 976, 1010, 1010, 1013, 1013, 1014, 1014, 1015, 1015, 1016, 1016, 1019, 1019, 1035, 1035, 1081, 1081, 1092, 1092, 1106, 1106, 1138, 1138, 1141, 1141, 1234, 1234, 2510, 2510, 2510, 2510, 2513, 2513]}, "dispersion_cm-1": {"(ζ, 0, 0)": {"ζ = 0": [0, 0, 0, 56, 68, 68, 71, 71, 93, 93, 96, 96, 104, 104, 109, 122, 138, 141, 157, 168, 168, 170, 181, "…", 2509, 2510, 2510, 2512, 2512, 2514], "ζ = 1/4*": [18, 26, 26, 53, 66, 69, 71, 72, 83, 92, 94, 96, 103, 104, 109, "…", 2510, 2510, 2512, 2512, 2515], "ζ = 1/2": [24, 40, 45, 52, 65, 67, 69, 70, 71, 90, 92, 96, 103, 104, 110, "…", 2509, 2510, 2512, 2512, 2515]}, "(ζ, ζ, 0)": {"ζ = 0": [0, 0, 0, 56, 68, 68, 71, 71, 93, 93, 96, 96, 104, 104, 109, 122, 138, 141, 157, 168, 168, 170, 181, "…", 2509, 2510, 2510, 2512, 2512, 2514], "ζ = 1/3*": [23, 48, 48, 57, 57, 64, 70, 70, 71, 91, 91, 99, 99, 105, 110, 110, 136, 136, 161, 161, 168, 171, 171, "…", 1190, 1190, 2509, 2509, 2511, 2511, 2512, 2515], "ζ = 1/2": [24, 40, 45, 52, 65, 67, 69, 70, 71, 90, 92, 96, 103, 104, 110, "…", 2509, 2510, 2512, 2512, 2515]}, "(0, 0, ζ)": {"ζ = 0": [0, 0, 0, 56, 68, 68, 71, 71, 93, 93, 96, 96, 104, 104, 109, 122, 138, 157, 168, 168, 170, 170, 181, 181, "…", 1265, 2509, 2509, 2510, 2510, 2512, 2514], "ζ = 1/4*": [26, 26, 54, 66, 66, 72, 72, 75, 89, 89, 93, 93, 99, 99, 111, 121, 134, 145, 165, 166, 171, 171, "…", 1262, 2509, 2509, 2510, 2510, 2512, 2514], "ζ = 1/2": [50, 50, 50, 50, 80, 80, 80, 80, 92, 92, 92, 92, 96, 96, 112, 112, 125, 125, 163, 163, 176, 176, 176, 176, 201, 201, 201, 201, 219, 219, 229, 229, 229, 229, 240, 240, 323, 323, 323, 323, 333, 333, 348, 348, 348, 348, "…", 1118, 1118, 1138, 1138, 1138, 1138, 1252, 1252, 2509, 2509, 2509, 2509, 2513, 2513]}}, "density_of_states": {"bin_width_cm-1": 200, "percent_of_modes": [25, 22, 18, 0, 4, 24, 2, 0, 0, 0, 0, 0, 6]}, "mean_frequency_cm-1": 639, "mean_frequency_by_element_cm-1": {"In": 165, "H": 1451, "P": 592, "O": 488}, "debye_temperature_of_the_mean_frequency_K": 1225, "widest_gap_cm-1": 1244, "branch_groups": [{"branches": 36, "range_cm-1": [0, 243], "kinetic_energy_percent": {"O": 59, "In": 26, "P": 14}}, {"branches": 12, "range_cm-1": [319, 384], "kinetic_energy_percent": {"O": 54, "P": 21, "In": 20}}, {"branches": 6, "range_cm-1": [434, 455], "kinetic_energy_percent": {"O": 73, "P": 23}}, {"branches": 12, "range_cm-1": [502, 565], "kinetic_energy_percent": {"O": 71, "P": 26}}, {"branches": 4, "range_cm-1": [958, 995], "kinetic_energy_percent": {"O": 67, "P": 30}}, {"branches": 14, "range_cm-1": [1009, 1043], "kinetic_energy_percent": {"H": 74, "O": 18}}, {"branches": 12, "range_cm-1": [1077, 1265], "kinetic_energy_percent": {"O": 67, "P": 30}}, {"branches": 6, "range_cm-1": [2509, 2515], "kinetic_energy_percent": {"H": 97}}], "zero_point_energy_meV_per_atom": 118.8, "vibrational_free_energy_meV_per_atom": {"50 K": 118, "100 K": 117, "200 K": 108, "298 K": 93, "600 K": 20, "1000 K": -125}, "vibrational_entropy_J_per_K_mol_atoms": {"50 K": 1.9, "100 K": 5.3, "200 K": 11.7, "298 K": 16.9, "600 K": 29.1, "1000 K": 40.0}, "isochoric_heat_capacity_J_per_K_mol_atoms": {"50 K": 3.3, "100 K": 6.8, "200 K": 11.6, "298 K": 14.7, "600 K": 19.9, "1000 K": 22.5}, "isochoric_specific_heat_at_298_K_J_per_g_K": 0.532, "mean_on_site_force_constant_N_per_m": {"In": 286, "H": 159, "P": 982, "O": 351}, "rms_displacement_along_one_axis_at_298_K_Å": {"In": 0.11, "H": 0.182, "P": 0.106, "O": 0.139}, "rms_displacement_along_one_axis_at_0_K_Å": {"In": 0.039, "H": 0.131, "P": 0.046, "O": 0.067}, "rms_displacement_by_axis_at_298_K_Å": {"In": {"c": 0.081, "perpendicular to c": 0.122}, "H": {"c": 0.19, "perpendicular to c": 0.177}, "P": {"c": 0.102, "perpendicular to c": 0.108}, "O": {"c": 0.128, "perpendicular to c": 0.145}}}, "ground_state": {"method": "r²SCAN", "program": "dft", "energy_above_hull_meV_per_atom": 0, "magnetic_order": "none"}, "notes_on_the_results": {"notes": ["The optical frequencies at Γ are without the shift of the longitudinal modes, which takes none above the highest.", "The zone's boundary is listed only where a wave doubles the cell. The softest mode there has 53% of its kinetic energy on In, 30% on O and 16% on P, and moves the atoms mostly perpendicular to c. H moves furthest."]}, "run_times": {"this_property": ["r²SCAN single point (34 atoms, 48 k-points): 26 s on 4 vCPUs (Intel Xeon).", "r²SCAN single point, 85 runs: from 7 s (34 atoms, 48 k-points) to 53 s (68 atoms, 24 k-points) on 16 vCPUs, summing to 39 min.", "r²SCAN DFPT permittivity and Born charges with their ground state (34 atoms, 3×3×3 k-mesh, further k-points of its own for the field's response): 23 s on 16 vCPUs (Intel Xeon).", "phonopy, phonon spectrum and thermal properties from given force constants (34 atoms): 14 s on 4 vCPUs (AMD EPYC).", "phonopy, phonon density of states from given force constants (34 atoms): 5 s on 4 vCPUs (AMD EPYC).", "phonopy, phonon dispersion from given force constants (34 atoms): 3 s on 4 vCPUs (AMD EPYC).", "Together these used 11 vCPU-hours."]}}